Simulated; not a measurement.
{"formula": "SrGaTaO5", "space_group": "C2/c", "property": "infrared spectrum", "method": {"name": "r²SCAN, from the harmonic vibrations at Γ and the Born charges", "program": "dft", "known_error": "In our tests of r²SCAN on 200 measured infrared and Raman lines of 41 crystals, half of the frequencies were within 1.6% and nine in ten within 7%, soft ones worst, but no intensity was compared with a measurement."}, "notes": ["By symmetry, the optical modes are 9Ag + 12Bg, seen in Raman spectra alone; and 11Au + 13Bu, seen in infrared spectra alone.", "Only a few kinds of bond are examined in naming a mode's motion, so it may also stretch others.", "The lines are at their harmonic, transverse frequencies. Stability away from Γ wasn't calculated. Intensities are areas, averaged over directions and for a mole of the formula as it's written. A relative one has the largest as 100, and is null where symmetry forbids the line. Brackets give the direction of the field that is absorbed. Only the main shares of the kinetic energy are given.", "The values leave out spin–orbit coupling.", "The remaining notes are on the crystal's structure and ground state.", "In a wide-gap oxide of Ti, V, Nb, Ta, Mo or W, the gap in r²SCAN is typically 0 to 15% below the measured edge of absorption, by our tests."], "structure": {"cell": {"a": 6.912, "b": 9.239, "c": 7.482, "beta": 113.98}, "sites": [["Sr", "4e", 0, 0.3301, 0.25], ["Ga", "4e", 0, 0.6864, 0.25], ["Ta", "4a", 0, 0, 0], ["O", "4e", 0, 0.062, 0.25], ["O", "8f", 0.0961, 0.2008, 0.5999], ["O", "8f", 0.2003, 0.4402, 0.9129]], "relaxed_in": "r²SCAN", "starting_structure": "a calculated one from the Alexandria database"}, "values": {"infrared_active_lines": 24, "strongest_line_cm-1": 547, "its_intensity_km_per_mol": 1735, "total_intensity_km_per_mol": 8926, "highest_polar_longitudinal_frequency_cm-1": 800, "lines": [{"frequency_cm-1": 65, "symmetry": "Bu (⊥ b)", "relative_intensity": 3, "raman_active": false, "kinetic_energy": "Sr 66%, Ta 25%"}, {"frequency_cm-1": 67, "symmetry": "Bg", "relative_intensity": null, "raman_active": true, "kinetic_energy": "Sr 86%"}, {"frequency_cm-1": 96, "symmetry": "Bu (⊥ b)", "relative_intensity": 13, "raman_active": false, "kinetic_energy": "Ta 68%"}, {"frequency_cm-1": 100, "symmetry": "Bg", "relative_intensity": null, "raman_active": true, "kinetic_energy": "O 56%, Ga 37%"}, {"frequency_cm-1": 117, "symmetry": "Au (∥ b)", "relative_intensity": 0, "raman_active": false, "kinetic_energy": "Ta 66%, O 17%"}, {"frequency_cm-1": 134, "symmetry": "Ag", "relative_intensity": null, "raman_active": true, "kinetic_energy": "Sr 55%, O 23%, Ga 22%"}, {"frequency_cm-1": 135, "symmetry": "Bu (⊥ b)", "relative_intensity": 18, "raman_active": false, "kinetic_energy": "Ga 31%, Sr 25%, O 23%"}, {"frequency_cm-1": 151, "symmetry": "Bg", "relative_intensity": null, "raman_active": true, "kinetic_energy": "Sr 67%, Ga 21%"}, {"frequency_cm-1": 158, "symmetry": "Bu (⊥ b)", "relative_intensity": 13, "raman_active": false, "kinetic_energy": "Sr 33%, O 30%, Ta 28%"}, {"frequency_cm-1": 184, "symmetry": "Bg", "relative_intensity": null, "raman_active": true, "kinetic_energy": "O 45%, Sr 31%, Ga 24%"}, {"frequency_cm-1": 184, "symmetry": "Au (∥ b)", "relative_intensity": 0, "raman_active": false, "kinetic_energy": "Sr 47%, Ta 31%, O 17%"}, {"frequency_cm-1": 194, "symmetry": "Bu (⊥ b)", "relative_intensity": 2, "raman_active": false, "kinetic_energy": "O 52%, Ga 24%, Sr 20%"}, {"frequency_cm-1": 201, "symmetry": "Ag", "relative_intensity": null, "raman_active": true, "kinetic_energy": "Ga 38%, Sr 37%, O 25%"}, {"frequency_cm-1": 215, "symmetry": "Au (∥ b)", "relative_intensity": 1, "raman_active": false, "kinetic_energy": "O 50%, Ta 40%"}, {"frequency_cm-1": 221, "symmetry": "Bg", "relative_intensity": null, "raman_active": true, "kinetic_energy": "O 56%, Ga 37%"}, {"frequency_cm-1": 225, "symmetry": "Au (∥ b)", "relative_intensity": 8, "raman_active": false, "kinetic_energy": "Ta 36%, O 31%, Ga 18%"}, {"frequency_cm-1": 244, "symmetry": "Ag", "relative_intensity": null, "raman_active": true, "kinetic_energy": "O 87%"}, {"frequency_cm-1": 253, "symmetry": "Bu (⊥ b)", "relative_intensity": 17, "raman_active": false, "kinetic_energy": "O 74%, Ta 17%"}, {"frequency_cm-1": 266, "symmetry": "Bu (⊥ b)", "relative_intensity": 64, "raman_active": false, "kinetic_energy": "O 83%"}, {"frequency_cm-1": 271, "symmetry": "Au (∥ b)", "relative_intensity": 30, "raman_active": false, "kinetic_energy": "O 56%, Ta 29%"}, {"frequency_cm-1": 285, "symmetry": "Bu (⊥ b)", "relative_intensity": 6, "raman_active": false, "kinetic_energy": "O 60%, Ta 26%"}, {"frequency_cm-1": 292, "symmetry": "Bg", "relative_intensity": null, "raman_active": true, "kinetic_energy": "O 56%, Ga 43%"}, {"frequency_cm-1": 329, "symmetry": "Ag", "relative_intensity": null, "raman_active": true, "kinetic_energy": "O 100%"}, {"frequency_cm-1": 344, "symmetry": "Bu (⊥ b)", "relative_intensity": 30, "raman_active": false, "kinetic_energy": "O 64%, Ga 26%"}, {"frequency_cm-1": 349, "symmetry": "Au (∥ b)", "relative_intensity": 38, "raman_active": false, "kinetic_energy": "O 78%, Ta 18%"}, {"frequency_cm-1": 365, "symmetry": "Bg", "relative_intensity": null, "raman_active": true, "kinetic_energy": "O 92%"}, {"frequency_cm-1": 375, "symmetry": "Au (∥ b)", "relative_intensity": 2, "raman_active": false, "kinetic_energy": "O 80%"}, {"frequency_cm-1": 392, "symmetry": "Ag", "relative_intensity": null, "raman_active": true, "kinetic_energy": "O 74%, Ga 25%"}, {"frequency_cm-1": 401, "symmetry": "Au (∥ b)", "relative_intensity": 7, "raman_active": false, "kinetic_energy": "O 75%, Ta 16%"}, {"frequency_cm-1": 418, "symmetry": "Bu (⊥ b)", "relative_intensity": 25, "raman_active": false, "kinetic_energy": "O 72%, Ga 22%"}, {"frequency_cm-1": 421, "symmetry": "Bg", "relative_intensity": null, "raman_active": true, "kinetic_energy": "O 89%"}, {"frequency_cm-1": 432, "symmetry": "Ag", "relative_intensity": null, "raman_active": true, "kinetic_energy": "O 98%"}, {"frequency_cm-1": 447, "symmetry": "Au (∥ b)", "relative_intensity": 2, "raman_active": false, "kinetic_energy": "O 88%"}, {"frequency_cm-1": 483, "symmetry": "Bg", "relative_intensity": null, "raman_active": true, "kinetic_energy": "O 91%"}, {"frequency_cm-1": 505, "symmetry": "Ag", "relative_intensity": null, "raman_active": true, "kinetic_energy": "O 100%"}, {"frequency_cm-1": 547, "symmetry": "Bu (⊥ b)", "relative_intensity": 100, "raman_active": false, "kinetic_energy": "O 98%", "motion": "stretches Ta–O"}, {"frequency_cm-1": 591, "symmetry": "Bu (⊥ b)", "relative_intensity": 51, "raman_active": false, "kinetic_energy": "O 93%", "motion": "stretches Ga–O and Ta–O"}, {"frequency_cm-1": 611, "symmetry": "Au (∥ b)", "relative_intensity": 59, "raman_active": false, "kinetic_energy": "O 91%", "motion": "stretches Ga–O and Ta–O"}, {"frequency_cm-1": 645, "symmetry": "Bg", "relative_intensity": null, "raman_active": true, "kinetic_energy": "O 94%", "motion": "stretches Ga–O and Ta–O"}, {"frequency_cm-1": 659, "symmetry": "Bu (⊥ b)", "relative_intensity": 23, "raman_active": false, "kinetic_energy": "O 94%", "motion": "stretches Ga–O and Ta–O"}, {"frequency_cm-1": 663, "symmetry": "Ag", "relative_intensity": null, "raman_active": true, "kinetic_energy": "O 94%", "motion": "stretches Ga–O"}, {"frequency_cm-1": 674, "symmetry": "Bg", "relative_intensity": null, "raman_active": true, "kinetic_energy": "O 96%", "motion": "stretches Ta–O and Ga–O"}, {"frequency_cm-1": 768, "symmetry": "Au (∥ b)", "relative_intensity": 0, "raman_active": false, "kinetic_energy": "O 98%", "motion": "stretches Ta–O and Ga–O"}, {"frequency_cm-1": 833, "symmetry": "Ag", "relative_intensity": null, "raman_active": true, "kinetic_energy": "O 100%", "motion": "stretches Ta–O and Ga–O"}, {"frequency_cm-1": 913, "symmetry": "Bg", "relative_intensity": null, "raman_active": true, "kinetic_energy": "O 98%", "motion": "stretches Ta–O"}]}, "ground_state": {"method": "r²SCAN", "program": "dft", "energy_above_hull_meV_per_atom": 0, "magnetic_order": "none"}, "notes_on_the_results": {"notes": ["The Born charges, as means over directions and each element's atoms, are 2.49 for Sr, 3.15 for Ga, 6.92 for Ta and −2.51 for O. A line's dipole needn't follow from the mean Born charges, since their principal values run from −5.95 to −1.14 for O."]}, "run_times": {"this_property": ["r²SCAN DFPT Γ-point phonons, permittivity and Born charges with their ground state (16 atoms, 45 k-points, further k-points of its own for the field's response): 27 s on 16 vCPUs (AMD EPYC)."]}}